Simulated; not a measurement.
{"formula": "K2LiNbO4", "space_group": "P2_1/c", "property": "refractive index and optical absorption", "method": {"name": "r²SCAN by independent particles, moved to HSE06's gap, without excitons, local fields, phonons or spin–orbit coupling", "program": "dft", "known_error": "In our tests on 54 crystals with direct gaps over 1.2 eV, it missed the refractive index measured below the gap by 3% on average, while Abbe numbers were about a quarter too high, and absorption near the edge was often only half the measured."}, "notes": ["The onsets share the error of HSE06's gap. In our tests on 35 oxides of early transition metals to which it gave over 4 eV, HSE06's gap was always wider than the measured one, mostly an edge of absorption, by 1.0 eV on average.", "The remaining notes are on the crystal's structure and ground state.", "In a wide-gap oxide of Ti, V, Nb, Ta, Mo or W, the gap in r²SCAN is typically 0 to 15% below the measured edge of absorption, by our tests."], "caution": "The crystal's structure or ground state is in some doubt; see the notes after the results.", "values": {"refractive_index_at_long_wavelengths": 1.73, "electronic_permittivity": 2.98, "refractive_index_at_589_nm": 1.75, "refractive_index_at_589_nm_by_polarisation": {"at 37° from a": 1.74, "at 35° from c": 1.75, "along b": 1.76}, "birefringence_at_long_wavelengths": 0.012, "birefringence_at_589_nm": 0.013, "abbe_number": 41, "onset_of_direct_absorption_at_1_per_μm_eV": 6.51, "onset_above_band_gap_eV": 0.57, "onset_of_direct_absorption_at_10_per_μm_eV": 6.86, "direct_absorption_at_589_nm_per_μm": 0, "efficiency_of_an_ideal_solar_cell_0.5_μm_thick_by_direct_absorption_percent": 0.0}, "structure": {"cell": {"a": 5.728, "b": 8.417, "c": 10.808, "beta": 87.95}, "sites": [["K", "4e", 0.2533, 0.0122, 0.3779], ["K", "4e", 0.2154, 0.2614, 0.6331], ["Li", "4e", 0.216, -0.0083, 0.8247], ["Nb", "4e", 0.2986, 0.7148, 0.5921], ["O", "4e", 0.1001, 0.5696, 0.6684], ["O", "4e", 0.2836, 0.6998, 0.4213], ["O", "4e", 0.2303, 0.5727, 0.1297], ["O", "4e", 0.3964, 0.18, 0.8641]], "relaxed_in": "r²SCAN", "starting_structure": "a calculated one from the Materials Project"}, "ground_state": {"method": "r²SCAN", "program": "dft", "energy_above_hull_meV_per_atom": 18, "magnetic_order": "none"}, "notes_on_the_results": {"notes": ["Every transition is moved up by 0.95 eV, which makes the least direct gap 5.95 eV, as in HSE06. That is also its band gap, to within 0.02 eV.", "The transition across r²SCAN's least direct gap, at Γ, is weak: its Kane energy 2|p|²/m is 0.09 eV, as a mean over polarisations. That is summed over the 3 transitions within about 0.03 eV of the lowest. The first transition at that point whose mean Kane energy is 1 eV or more lies 0.97 eV higher.", "Direct absorption that is under 1 per μm, but can still matter in a thick piece, begins at the least direct gap of 5.95 eV.", "Some polarisation reaches 1 per μm at 6.29 eV, and at 6.60 eV all of them do, a spread of 0.31 eV. The first polarisation lies along b and the last at 37° from c, 90° apart.", "Up to 13 eV, the mean ε₂, smoothed by 0.1 eV, has peaks of 5.7 at 7.2 eV and 5.0 at 9.2 eV.", "The remaining notes are on the crystal's structure and ground state.", "The crystal's relaxation moved far from the starting structure."]}, "run_times": {"this_property": ["HSE06 single point with band energies (32 atoms, 18 k-points, bands at 8 k-points): 49 s on 16 vCPUs (Intel Xeon).", "r²SCAN single point with independent-particle optics (32 atoms, 36 k-points, 18-point k-mesh for the optics, 242 bands, k·p interpolation between the k-points): 64 s on 16 vCPUs (Intel Xeon).", "r²SCAN single point with independent-particle optics (32 atoms, 36 k-points, 1 k-point for the optics, 85 empty bands): 9 s on 16 vCPUs (AMD EPYC).", "Together these used 33 vCPU-minutes."]}}